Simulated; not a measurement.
{"formula": "La21Co8Sn7C12", "space_group": "Fm-3m", "property": "Mössbauer parameters", "of": {"nucleus": "119Sn"}, "method": {"name": "r²SCAN", "program": "dft", "known_error": "In our tests its isomer shifts missed 27 measured ones by 0.12 mm/s on average, and its splittings were typically a quarter off, and too large for tin(II)."}, "notes": ["The parameters are for atoms at rest. Velocities are for the γ ray of 23.87 keV. The splitting has the sign of eQVzz, for the excited level's tabulated quadrupole moment Q of −132 mb (Stone, IAEA, INDC(NDS)-0833, 2021). A site's number counts its element's sites in the structure's order.", "The hyperfine field rests on the calculated magnetic order, leaves out its orbital and dipolar parts, and isn't given as a value. At Sb in Pd₂MnSb it was 15% too large (Phys. Rev. C 13, OSTI 7362589).", "The isomer shift is against CaSnO₃ or SnO₂, from the density at the nucleus by a straight line that is fitted to the measured shifts of 27 sites. How well it ranks similar crystals hasn't been tested.", "Spin–orbit coupling is left out, which can move the gradients at and beside Sn. In our tests it moved some heavy elements' by next to nothing, and Bi's in Bi₂Se₃ by over half.", "The gradients are those of the magnetic state, whose order, uneven filling of the orbitals or slight distortion can give a site a gradient or an asymmetry that the structure's symmetry forbids."], "caution": "The crystal's structure or ground state is in some doubt; see the notes after the results.", "structure": {"cell": {"a": 16.461}, "sites": [["La", "4a", 0, 0, 0], ["La", "32f", 0.1349, 0.1349, 0.1349], ["La", "48i", 0.5, 0.1694, 0.1694], ["Co", "32f", 0.3071, 0.3071, 0.3071], ["Sn", "4b", 0.5, 0.5, 0.5], ["Sn", "24e", 0.2099, 0, 0], ["C", "48g", 0.1137, 0.25, 0.25]], "relaxed_in": "r²SCAN", "starting_structure": "a guess, made by putting other elements into another crystal's structure, and relaxing or resizing it with learned potentials"}, "values": {"sites": {"Sn1": {"isomer_shift_mm_per_s": 1.94, "quadrupole_splitting_mm_per_s": 0, "contact_hyperfine_field_T": null}, "Sn2": {"isomer_shift_mm_per_s": 1.85, "quadrupole_splitting_mm_per_s": -0.1, "Vzz_1e21_V_per_m2": 1.21, "asymmetry": 0, "Vzz_axis": "along ⟨100⟩ (towards a neighbouring La)", "contact_hyperfine_field_T": null}}, "mean_isomer_shift_mm_per_s": 1.86}, "ground_state": {"method": "r²SCAN", "program": "dft", "energy_above_hull_meV_per_atom": 0, "magnetic_order": "ferromagnetic"}, "notes_on_the_results": {"notes": ["At Sn1 the calculation gives a contact hyperfine field of −0.6 T, counted as positive along the crystal's net spin moment.", "At Sn2 the calculation gives a contact hyperfine field of −1.3 T, counted as positive along the crystal's net spin moment.", "By Löwdin's projections, Sn1's valence shell holds 1.57 s and 3.30 p electrons; Sn2's valence shell holds 1.38 s and 3.30 p electrons, of which the p orbital along the axis of Vzz holds 1.10 electrons, and the two across it 1.10 each on average. These counts move charge from anions to cations, so they compare only between sites with like neighbours, and to about 0.03 electron. In our tests an imbalance of under 0.2 electron followed the gradient poorly. In a few test crystals an s electron was worth about +3.6 mm/s of shift, and a p electron −0.4.", "The remaining notes are on the crystal's structure and ground state.", "DFT often gives a metal weak moments that the real one lacks, so this one's may not be real."]}, "run_times": {"this_property": ["r²SCAN single point with electric field gradients, 2 runs (48 atoms, spin-polarised): 2.9 min (4×4×4 k-mesh) and 2.9 min (5×5×5 k-mesh) on 16 vCPUs (Intel Xeon).", "r²SCAN single point (48 atoms, 108 k-points, spin-polarised): 3.5 min on 16 vCPUs (Intel Xeon).", "Together these used 2.5 vCPU-hours."]}}